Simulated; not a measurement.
{"formula": "Bi3O4F", "space_group": "P2/c", "property": "lattice thermal conductivity", "of": {"temperature_K": 600}, "method": {"name": "the phonons' Boltzmann equation with three-phonon, four-phonon and isotope scattering, and wave-like tunnelling between branches, on forces from r²SCAN", "program": "The DFT code, phono3py 4.13 and FourPhonon 1.3, with our own scripts for the force constants", "known_error": "In our tests near 300 K, some in PBEsol, crystals that were too anharmonic for this method or had imaginary modes came out at 0.3 to 4 times the measured value."}, "notes": ["The crystal is taken as perfectly ordered, and any mixing of its elements on one kind of site, as in a solid solution, would usually lower the conductivity, and greatly if their masses differ widely.", "An element's sites are numbered in the order in which the structure lists them.", "Wavevectors q are in the reciprocal axes of the conventional cell.", "The vibrations are calculated without spin–orbit coupling, which can shift them with such heavy atoms.", "The remaining notes are on the crystal's structure and ground state.", "With spin–orbit coupling a gap in r²SCAN is usually too narrow, so it needn't be nearer the real one than the gap without."], "caution": "Some of these results are doubtful; see the notes after them.", "structure": {"cell": {"a": 9.195, "b": 5.624, "c": 5.659, "beta": 98.47}, "sites": [["Bi", "2e", 0, 0.2003, 0.25], ["Bi", "4g", 0.3105, 0.2906, 0.8671], ["O", "4g", 0.1305, 0.082, 0.949], ["O", "4g", 0.2134, 0.4336, 0.534], ["F", "2f", 0.5, 0.3896, 0.25]], "relaxed_in": "r²SCAN", "starting_structure": "a calculated one from the Materials Project"}, "values": {"conductivity_W_per_m_K": null}, "ground_state": {"method": "r²SCAN", "program": "dft", "energy_above_hull_meV_per_atom": 14, "magnetic_order": "none"}, "notes_on_the_results": {"notes": ["The conductivity isn't settled, since at 600 K the calculated widths of its phonons are on average 19.8% of their frequencies, counting none as over 100%, and we trust this perturbation theory only up to 8%. Without four-phonon scattering, whose calculated rates are unsure once they are so high, the mean width would be 12.2%. The fitted force constants give no imaginary phonon.", "The solution itself came to 0.74 W/(m K), as a mean over directions. That and the figures below may be far off, and count as no values. In our tests, crystals that were too anharmonic mostly came out at 0.4 to 0.9 times their measured conductivities, but CuI at 4 times. The force constants were fitted to the forces in 86 randomly displaced supercells, with Born charges found by perturbation theory with r²SCAN.", "By direction, the solution came to 0.61 W/(m K) along a, 0.64 along b and 1.00 along c, and its principal values are 0.58, 0.64 and 1.00. The lowest lies 7° from the normal to b and c.", "The heat capacity is 2.19 MJ/(m³ K). In displacements as large as classical thermal motion's, the cubic forces are 24% of the harmonic ones. The strongest bonds set that figure, which says little of a loosely held atom. Over all the modes, most of which carry little heat, the phonons' widths are on average 19.8% of their frequencies, and would be 12.2% without four-phonon scattering. Four-phonon collisions make 31% of the scattering of those that carry the heat.", "Half of the heat is carried by phonons below 43 cm⁻¹, and nine tenths below 415, in a spectrum that reaches 665. Half is carried by free paths of over 1.1 nm, in modes that hold 4.1% of the heat capacity. Half is carried by phonons that are faster than 1.5 km/s, and half by those that live longer than 0.94 ps. These medians follow whichever modes still carry the heat, so more scattering can raise them.", "By frequency, in steps of 100 cm⁻¹ from zero, the shares of the heat are 69, 9, 7, 5, 3 and 4%, with 3% above 600. By branch, counted from the lowest at each wavevector, the first 6 carry 16, 23, 13, 5, 4 and 2%, and the other 42 together 37%.", "These are the 8 modes with the largest shares of the heat on this mesh of 405 wavevectors, each with its number of equivalent wavevectors, its frequency, speed and lifetime, and their joint share: branch 3 at q = (0, 1/9, 0), ×2, 16 cm⁻¹, 2.3 km/s, 8.6 ps, 2.2%; branch 3 at q = (0, 1/9, 1/9), ×4, 24 cm⁻¹, 2.7 km/s, 3.4 ps, 2.0%; branch 1 at q = (0, 0, 1/9), ×2, 7 cm⁻¹, 1.6 km/s, 14 ps, 1.8%; branch 1 at q = (1/5, 0, 0), ×2, 11 cm⁻¹, 1.5 km/s, 12 ps, 1.4%; branch 2 at q = (0, 1/9, 0), ×2, 11 cm⁻¹, 1.6 km/s, 11 ps, 1.3%; branch 3 at q = (0, 0, 1/9), ×2, 21 cm⁻¹, 3.0 km/s, 3.0 ps, 1.2%; branch 2 at q = (1/5, 0, 0), ×2, 11 cm⁻¹, 1.4 km/s, 10 ps, 1.2%; branch 2 at q = (1/5, 1/9, 0), ×4, 15 cm⁻¹, 1.5 km/s, 5.7 ps, 1.0%. The modes nearest Γ also stand for the longer waves that the mesh misses, so their shares, and those of the lowest frequencies, depend on the mesh. The four-phonon rates are sampled at random, so the lifetime and share of a mode that is scattered mostly that way can be far off.", "It would be 21% higher without four-phonon scattering, the same with one isotope of each element, and 1% lower by relaxation times, which treat every collision as resisting the flow. Tunnelling between modes gives 64% of it, or 0.47 W/(m K), which is left out of the shares of the heat above. Our own correction for the longest sound waves, which phono3py's mesh samples poorly, gives 3% of the conductivity. In grains of 100 nm, whose walls scatter every phonon, it is 0.73 W/(m K), or 99% as much. That includes 0.47 W/(m K) of tunnelling, which was calculated again with the walls' scattering added to the modes' widths. Of the heat in those grains, tunnelling aside, half is carried below 45 cm⁻¹ and nine tenths below 424, and the lowest three branches carry 50%. With tunnelling, the conductivity within such a grain is 0.60 W/(m K) along a, 0.63 along b and 0.99 along c. Tunnelling isn't calculated again for the mean values without four-phonon scattering and with one isotope of each element, but is held at 0.47 W/(m K).", "By the fitted force constants, the lowest optical mode at Γ is 22 cm⁻¹, with 47% of its kinetic energy on O (35% on O1 and 12% on O2) and 47% on Bi (28% on Bi1 and 18% on Bi2); and the lowest mode of the waves that double the cell, at q = (1/2, 0, 0), is 19 cm⁻¹, moving the atoms mostly along b, with 88% of its kinetic energy on Bi (53% on Bi2 and 35% on Bi1) and 11% on O. Under 40 cm⁻¹ the fit can be off by tens of cm⁻¹, and can hide a weak instability. A mode can be low because its atoms are heavy, so these shares needn't show which atom is held most loosely.", "At 600 K its phonons are strongly damped. Heat then also shifts their frequencies, which is left out, and can change the value by a third or more.", "A separate calculation of its harmonic spectrum, by frozen waves, found no imaginary mode at its own wavevectors.", "The remaining notes are on the crystal's structure and ground state.", "Learned potentials relaxed some other structures of this formula and put them higher, and DFT didn't calculate them, so one may still be lower.", "Without spin–orbit coupling, a wide gap in r²SCAN of an oxide of Bi is typically within about 10% of the measured edge of absorption."]}, "run_times": {"this_property": ["Drawing of randomly displaced supercells: 2 s on 4 vCPUs (Intel Xeon).", "r²SCAN single point, 22 runs: from 15 s (48 atoms, 4 k-points) to 31 s (80 atoms, 2 k-points) on 4 vCPUs (AMD EPYC), summing to 8.8 min.", "r²SCAN single point, 68 runs: from 8 s (80 atoms, 3 k-points) to 23 s (80 atoms, 6 k-points) on 16 vCPUs (AMD EPYC), summing to 17 min.", "r²SCAN DFPT permittivity and Born charges with their ground state (16 atoms, 60 k-points, further k-points of its own for the field's response): 23 s on 16 vCPUs (AMD EPYC).", "phono3py and FourPhonon, phonon Boltzmann transport with three-phonon scattering and randomly sampled four-phonon processes, after a fit of force constants to given forces (16 atoms, 405 three-phonon q-points): 5.6 min on 16 vCPUs (AMD EPYC).", "Together these used 6.7 vCPU-hours."]}}